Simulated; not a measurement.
{"formula": "SrCl2", "space_group": "Fm-3m", "property": "the electronic and static permittivities, Born charges and optical vibrations at Γ", "method": {"name": "the dielectric response, starting from the crystal as relaxed in r²SCAN+rVV10", "program": "our DFT code", "run_in": "r²SCAN+rVV10", "as_run": ["Our DFT code calculated the response to a field by perturbation theory in r²SCAN, and the vibrations at Γ from displacements in r²SCAN+rVV10, for the relaxed crystal."], "by_quantity": ["birefringence: r²SCAN, of the electrons alone, at long wavelengths; in size", "electronic permittivity: r²SCAN", "refractive index: r²SCAN, of the electrons alone, at long wavelengths"], "in_general": "Perturbation theory gives the electronic permittivity and, except in most magnets, the Born charges. Where it can't take the ground state's functional, another stands in. Harmonic vibrations give the ions' part. Against measurements, r²SCAN's electronic permittivity was typically 5% off (HSE06's 2%), at worst 31% high or 66% low, and the top frequency 3%. Across 120 crystals, r²SCAN's static permittivity was typically 4% off below 20, and 21% above. Our DFT code gives the electrons' response and force constants. A repeat uses VASP. Our own scripts take slopes where runs give only forces or Berry phases, impose symmetry and sum rules, find the modes, and apply Gonze and Lee's formulas."}, "notes": ["Our DFT code calculated the response to a field by perturbation theory in r²SCAN, and the vibrations at Γ from displacements in r²SCAN+rVV10, for the relaxed crystal."], "values": {"electronic_permittivity": "2.79 (in r²SCAN)", "static_permittivity": 7.0, "refractive_index": "1.671 (in r²SCAN)", "birefringence": "0 (in r²SCAN)", "lowest_optical_vibration_at_Γ_in_cm⁻¹": 147, "highest_vibration_at_Γ_without_the_longitudinal_shift_in_cm⁻¹": 189, "highest_vibration_at_Γ_with_the_longitudinal_shift_in_cm⁻¹": 233}, "structure": {"cell": {"a": 6.95}, "sites": [["Sr", "4a", 0, 0, 0], ["Cl", "8c", 0.25, 0.25, 0.25]], "relaxed_in": "r²SCAN+rVV10", "starting_structure": "a measured one from the Crystallography Open Database"}, "notes_on_the_results": {"notes": ["Electronic permittivity ε∞, with the ions held: 2.79. Well below the gap and above the vibrations, the mean gives a refractive index of 1.671.", "Born charges in e, as means over directions: Sr +2.46, Cl −1.23.", "Static permittivity, with the ions free and the cell held: 6.96. The ions' part comes from the vibration at 147 cm⁻¹, whose kinetic energy is 55% Cl and 45% Sr.", "Optical vibrations at Γ, without the longitudinal shift, in cm⁻¹: 147* (×3), 189 (×3). Those marked * are infrared-active. The lowest one's kinetic energy is 55% Cl and 45% Sr, and the highest one's 100% Cl. With the field that a long polar wave brings, the highest frequency in any direction is 233 cm⁻¹, and that vibration's kinetic energy is 55% Cl and 45% Sr."]}, "run_times": {"this_calculation": ["Our DFT code, r²SCAN+rVV10 finite-difference Γ-point phonons with their ground state (3 atoms, 5×5×5 k-mesh): 27 s on 4 vCPUs (Intel Xeon).", "Our DFT code, r²SCAN DFPT permittivity and Born charges with their ground state (3 atoms, 5×5×5 k-mesh): 3 s on 4 vCPUs (Intel Xeon).", "Together these used 2.0 vCPU-minutes."]}}